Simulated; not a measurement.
{"formula": "Cs2TiI5", "space_group": "I4mm", "property": "a calculation that gave no result", "of": {"calculation": "magnetocrystalline anisotropy", "settings": {"functional": "r2SCAN", "self-consistent": false}}, "method": {"name": "magnetocrystalline anisotropy, for the crystal as relaxed in r²SCAN+U+rVV10 (U = 1.4 eV on Ti)", "program": "dft"}, "notes": ["The remaining notes are on the crystal's structure and ground state.", "In our tests on five chlorides and bromides, the gap in r²SCAN with a U was up to 1.5 eV too narrow.", "r²SCAN+U+rVV10 can choose the wrong magnetic order, or give one to a crystal that really has none.", "A U can give moments to a compound with one d electron that really has none, as it does the metal SrVO₃, and VO₂, whose ions really pair."], "structure": {"cell": {"a": 8.594, "c": 10.374}, "sites": [["Cs", "4b", 0, 0.5, 0], ["Ti", "2a", 0, 0, 0.1983], ["I", "2a", 0, 0, 0.9479], ["I", "8c", 0.2257, 0.2257, 0.2518]], "relaxed_in": "r²SCAN+U+rVV10 (U = 1.4 eV on Ti)", "starting_structure": "a calculated one from the Alexandria database"}, "ground_state": {"method": "r²SCAN+U+rVV10", "program": "dft", "energy_above_hull_meV_per_atom": 61, "magnetic_order": "antiferromagnetic"}, "notes_on_the_results": {"notes": ["The anisotropy is not settled, since the spins' response to spin–orbit coupling could not be solved in second variation. Self-consistent runs, which don't need that response, weren't made.", "The remaining notes are on the crystal's structure and ground state.", "The spins lie 8.0 Å or more apart and hardly couple, so they would be paramagnetic at all but the lowest temperatures."]}, "run_times": {"this_calculation": ["r²SCAN single point with force-theorem magnetic anisotropy, stopped by an error (16 atoms, 3×3×3 k-mesh, spin-polarised): 3.4 min on 16 vCPUs (Intel Xeon).", "r²SCAN single point, 2 runs (16 atoms, spin-polarised): 2.0 min (3×3×3 k-mesh) and 2.5 min (32 k-points) on 4 vCPUs (Intel Xeon).", "pymatgen, Ewald sums of magnetic dipoles: 1 s on 4 vCPUs (Intel Xeon).", "Together these used 73 vCPU-minutes."]}}